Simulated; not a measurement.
{"formula": "Cs3PuO4(OH)2·H2O", "space_group": "P2_1/c", "property": "magnetic ground state among collinear orders", "method": {"name": "r²SCAN", "program": "dft", "known_error": "On compounds of Ce, Yb and the actinides in our tests, it told rightly whether a magnet has a net moment or is an antiferromagnet in 29 of 41, and gave moments to 30 of 43 that have no magnetic order."}, "notes": ["The moments are spins alone, and a site's is that within a sphere whose radius is about 0.4 of its atom's shortest bond.", "A label such as O3 counts that element's sites, in the structure's order.", "The values with spin–orbit coupling rest on a further run, with no atom moved and the spins started along c. All the others leave it out. A small change in an actinide's spin doesn't show that the coupling matters little.", "A partly filled 5f shell has several states in r²SCAN, and a calculation can end in one that is up to 0.1 eV per atom above the lowest, with another gap and another ranking of the magnetic orders.", "The moments on plutonium are the spins alone, without the orbital moment, which opposes the spin and is usually as large or larger. The real moments on plutonium, and their order, may be quite different, or they may vanish.", "r²SCAN puts the filled 5f levels of plutonium too high and the empty ones too low, so the real gap may be much wider than r²SCAN's, as it was by 1.5 to 2 eV in our tests of three dioxides.", "With spin–orbit coupling a gap in r²SCAN is usually too narrow, so it needn't be nearer the real one than the gap without."], "caution": "Some of these results are doubtful; see the notes after them.", "values": {"magnetic_order": "ferromagnetic", "kind_of_order_is_decided_in_this_method": false, "net_moment_μB_per_formula_unit": 1.0, "magnetisation_T": 0.047, "site_moments_μB": {"Pu": 0.96, "O3": -0.05, "O4": -0.04, "O6": -0.05, "O7": -0.05}, "with_spin_orbit": {"sizes_of_spin_moments_μB": {"Pu": 0.91}, "net_spin_moment_μB_per_formula_unit": 0.96}, "without_it_on_the_same_k_points": {"sizes_of_spin_moments_μB": {"Pu": 0.96}, "net_spin_moment_μB_per_formula_unit": 1.0}}, "structure": {"cell": {"a": 6.738, "b": 11.729, "c": 14.09, "beta": 117.4}, "sites": [["Cs", "4e", 0.0218, 0.2203, 0.2474], ["Cs", "4e", 0.257, 0.6226, 0.0545], ["Cs", "4e", 0.4581, 0.5398, 0.6294], ["Pu", "4e", 0.3811, 0.2045, 0.5933], ["O", "4e", 0.0401, 0.018, 0.8639], ["O", "4e", 0.0728, 0.1694, 0.0087], ["O", "4e", 0.2134, 0.1147, 0.6399], ["O", "4e", 0.2771, 0.1177, 0.4674], ["O", "4e", 0.3146, 0.5762, 0.8213], ["O", "4e", 0.4528, 0.7042, 0.453], ["O", "4e", 0.4882, 0.2117, 0.2206], ["H", "4e", 0.0409, 0.1196, 0.0548], ["H", "4e", 0.0546, 0.0781, 0.9175], ["H", "4e", 0.0909, 0.5408, 0.7043], ["H", "4e", 0.3061, 0.5192, 0.8688]], "relaxed_in": "r²SCAN", "starting_structure": "a calculated one from the Materials Project"}, "ground_state": {"method": "r²SCAN", "program": "dft", "energy_above_hull_meV_per_atom": 0}, "notes_on_the_results": {"notes": ["The lowest orders that were compared lie within 1 meV per magnetic atom of each other, so in this method the crystal would order only below about 10 K, if at all, unless other pairs of spins couple more strongly.", "The magnetic order is undecided, since the lowest states are too close to rank with confidence. One of them has opposed spins and no net moment, and the values are for another.", "This is the lowest state found from 15 collinear starts. With the full k-points, and relaxed only where that promised a gain, the best other state, in which the share of Pu–Pu pairs that are opposed is all at 6.03 Å, all at 6.62 Å and none at 7.07 Å, lies within 0.1 meV per Pu of it.", "The ground state's band edges weren't searched for again with spin–orbit coupling, so its gap with that may be too wide."]}}